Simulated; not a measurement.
{"material": "amorphous SiO₂/largely crystalline HfO₂ with an oxide layer of 75% Ce and 25% Gd", "family": "dipole layers between amorphous silica and largely crystalline hafnia", "design": {"dopant": "Ce", "codopant": "Gd", "share": 25}, "added_cations_1e14_per_cm2": {"Ce": 5.44, "Gd": 1.81}, "method": "Learned potentials made this structure. NEP89 quenched the two films, and PET-MAD relaxed them, and then, with every mass set to 25 u, melted the middle of the stack at 5000 K, held it at 3200 K for 4.5 ps, cooled it to 1400 K in 9 ps and then to 100 K, and relaxed it. r²SCAN in VASP at 420 eV (PAW, Γ point, dipole correction) then relaxed it for up to 12 steps, towards 0.12 eV/Å. Atoms tagged 0 stayed where the potentials put them, and those tagged 2 moved as one body. A threshold shift is the vacuum step of a blank, which is the same stack with a layer of HfO₂, less this stack's. The learned potential is poor for open 4f shells, so it melted Y in place of Gd, and only the DFT relaxation tells the two apart. There Gd is trivalent, with its 4f electrons held in the core, so their levels are left out of the gap. Our DFT code has no PAW file of Eu, Gd or Yb with 4f in the core, so VASP calculated these cells. The undoped ones are our DFT code's.", "check_against_measurements": "This method missed its check: for six elements, differences between mean shifts were 0.32 V off, where 0.25 was allowed and predicting no change gives 0.44. That supports a large change's direction, and not its size. The other quantities are unchecked. No measured shift was compared for Ce. Measured with Gd alone, in other stacks: about −0.35 V from a cap of unknown dose, though +0.11 V without the gate's silicon overlayer (Caraveo-Frescas et al., Applied Physics Letters, 2012).", "limits": "There is no silicon channel, gate metal or fixed charge, and the layer was put at the interface by hand. The potentials have no explicit long-range electrostatics. PET-MAD's energies favour large dipoles more than r²SCAN's do, so it probably exaggerates differences between layers. The slab's free faces can set its gap. The melt's height is fixed by an assumed volume for each oxide, which the added thickness mostly repeats.", "note": "This is one small glass. Its step scatters from glass to glass by 0.6 to 1.2 V, depending on the layer, so only the mean of many is a prediction. A state's shares are of its weight inside VASP's PAW spheres, and another division would give other shares.", "zero_of_the_shifts": "The blank only adds HfO₂ to HfO₂, which should shift nothing, yet its vacuum step lies 0.26 ± 0.05 V from that of the stack with no layer, for an unknown cause. So the zero of these shifts is unsure by about that much, and those from the blank were mostly more negative than the measured ones.", "threshold_shift_of_all_cells_V": {"mean": -0.508, "standard_error": 0.065, "cells": 121, "mean_from_the_stack_with_no_layer": -0.233}, "r2SCAN": {"vacuum_step_hafnia_less_silica_eV": -0.095, "slab_gap_eV": 0.396, "highest_filled_state_shares": {"O": 0.94, "Si": 0.0, "Hf": 0.06, "Ce": 0.0, "Gd": 0.0}, "lowest_empty_state_shares": {"O": 0.01, "Si": 0.0, "Hf": 0.0, "Ce": 0.99, "Gd": 0.0}, "threshold_shift_V": -1.464, "largest_force_left_eV_per_angstrom": 0.392, "dopants": {"Ce": {"effective_coordination_number": 5.26, "oxygen_bond_angstrom": 2.259, "share_of_its_oxygens_on_Si": 0.38, "share_of_its_oxygens_on_Hf": 0.69}, "Gd": {"effective_coordination_number": 5.65, "oxygen_bond_angstrom": 2.314, "share_of_its_oxygens_on_Si": 0.17, "share_of_its_oxygens_on_Hf": 0.92}}, "Si_O_Si_bridges": 40, "oxygens_on_one_Si": 16, "O_O_bonds": 0}, "structure_from_the_learned_potentials": {"cell_angstrom": [10.5, 10.5, 29.0], "elements": "O O Si O O O O Si Si O O Si O O O Si O O Si Si Si O O Si O O O Si O O Si Si O O O O O Si Si O O O Si Si O O Si O O Si O O O O O O O O O Si O Si Si O O O O Si Si O O Si O Hf O Hf O Hf Hf O O Hf Hf O O O O Hf O O O O O O O Hf O Hf O Hf O Hf O O Hf O O Hf O O O Hf O Hf O O O O O Hf O O O Hf O O O O Hf Hf O Hf Hf Hf O O O Hf O O O O O Hf O O O Ce Ce Gd O Gd Ce O Ce O O O O O Ce O O Ce O O O", "tags": "01110100010100111001001000001100110001001010111011101010000110101111011111221112112122221122211211111212211122222222111112111212122112122221122211111111111111111111111", "positions_angstrom": [[2.293, 9.936, 6.979], [7.981, 0.614, 9.662], [2.398, 0.742, 12.831], [10.326, 4.353, 11.879], [10.026, 10.475, 7.184], [3.289, 2.213, 15.74], [7.614, 9.796, 5.875], [3.198, 8.731, 6.384], [0.568, 2.601, 8.452], [8.984, 1.56, 11.978], [9.346, 1.275, 5.087], [5.248, 0.129, 11.958], [1.461, 1.271, 8.46], [9.196, 4.045, 5.218], [5.687, 3.558, 12.477], [6.066, 6.483, 9.576], [2.699, 4.43, 14.477], [6.15, 9.936, 8.031], [1.002, 10.329, 7.878], [9.456, 5.077, 13.068], [3.392, 6.002, 7.261], [3.493, 7.612, 7.537], [6.509, 0.691, 12.77], [0.441, 7.893, 5.584], [5.853, 1.203, 6.069], [0.282, 7.858, 7.226], [1.754, 5.787, 7.327], [6.083, 5.442, 6.526], [7.22, 7.318, 10.381], [5.453, 0.241, 10.368], [0.398, 6.431, 8.036], [9.341, 2.633, 6.008], [0.15, 6.092, 13.642], [4.398, 3.038, 10.157], [2.081, 8.043, 5.312], [0.166, 2.857, 6.91], [4.703, 9.292, 5.903], [3.22, 4.032, 9.574], [6.062, 10.117, 6.414], [10.09, 9.16, 5.003], [4.718, 7.287, 10.039], [6.029, 2.026, 8.53], [3.997, 8.057, 11.279], [9.2, 10.286, 5.779], [0.752, 9.52, 9.293], [1.682, 3.617, 9.135], [1.381, 9.431, 10.78], [9.614, 5.577, 7.44], [8.452, 6.079, 12.281], [5.812, 3.564, 10.837], [9.778, 2.522, 9.467], [6.267, 6.156, 7.969], [3.123, 7.113, 12.309], [4.55, 5.86, 6.059], [0.671, 8.373, 11.807], [10.116, 6.56, 5.072], [7.469, 5.895, 5.753], [5.995, 3.833, 6.53], [8.076, 2.392, 6.987], [6.435, 0.559, 9.166], [2.935, 9.026, 10.545], [9.087, 5.544, 5.864], [8.612, 1.923, 10.447], [3.85, 4.76, 8.23], [7.648, 8.551, 12.836], [9.03, 7.702, 18.235], [5.992, 5.051, 10.289], [7.327, 7.191, 12.035], [6.465, 2.39, 7.012], [7.29, 2.891, 10.658], [0.385, 6.568, 9.587], [2.15, 2.917, 14.803], [4.506, 0.586, 18.567], [8.126, 0.109, 19.737], [4.648, 0.59, 21.988], [8.14, 1.852, 23.567], [2.809, 9.696, 20.349], [1.196, 3.583, 19.769], [3.602, 0.546, 16.813], [6.386, 3.003, 23.996], [7.783, 8.084, 15.951], [7.004, 1.233, 16.574], [9.886, 4.437, 22.464], [9.965, 9.904, 20.295], [4.647, 5.84, 21.982], [9.893, 0.561, 23.941], [1.136, 0.595, 21.983], [4.642, 7.099, 23.564], [8.572, 2.441, 17.371], [9.963, 10.462, 17.172], [9.895, 8.252, 23.994], [8.143, 8.568, 22.18], [4.644, 8.566, 22.175], [8.104, 1.042, 14.807], [6.029, 4.272, 20.196], [4.64, 1.852, 23.567], [0.693, 2.648, 15.444], [4.554, 5.701, 19.728], [6.284, 2.849, 15.229], [7.28, 2.522, 13.558], [2.34, 10.062, 13.962], [1.137, 1.852, 23.565], [7.211, 1.881, 19.917], [1.136, 3.319, 22.174], [1.139, 7.103, 23.56], [5.42, 10.467, 15.816], [0.954, 3.727, 17.894], [0.09, 1.979, 17.192], [6.396, 0.562, 23.938], [4.639, 3.314, 22.172], [2.889, 5.81, 23.926], [9.892, 9.689, 22.467], [8.135, 5.845, 21.983], [2.888, 4.433, 22.461], [8.137, 3.318, 22.176], [1.131, 5.843, 21.98], [2.008, 2.203, 13.343], [2.497, 2.01, 20.097], [3.34, 7.208, 19.083], [9.8, 8.641, 16.638], [3.004, 4.509, 20.309], [2.89, 8.25, 23.992], [3.273, 9.124, 17.277], [3.156, 7.187, 16.981], [9.879, 4.38, 20.314], [6.39, 5.81, 23.94], [7.356, 10.286, 17.928], [6.39, 8.252, 23.997], [5.68, 4.278, 16.639], [6.395, 9.685, 22.469], [8.148, 0.594, 21.985], [1.262, 0.412, 19.785], [7.215, 7.175, 17.805], [6.388, 4.437, 22.466], [6.475, 9.716, 20.391], [9.887, 3.004, 23.994], [2.89, 0.56, 23.934], [8.141, 7.1, 23.568], [2.889, 3.001, 23.992], [1.168, 7.632, 16.413], [6.026, 7.127, 19.458], [1.142, 8.569, 22.17], [9.886, 5.811, 23.936], [2.893, 9.685, 22.467], [8.586, 4.003, 13.871], [1.373, 0.352, 11.603], [10.337, 1.909, 19.426], [5.836, 8.344, 14.942], [8.129, 3.632, 19.264], [4.821, 2.208, 20.0], [4.936, 9.036, 12.234], [8.893, 10.225, 13.214], [1.115, 5.905, 11.425], [3.566, 7.367, 14.972], [4.61, 9.026, 19.334], [4.231, 5.23, 17.696], [5.825, 2.602, 17.748], [2.983, 4.971, 10.874], [1.784, 0.837, 17.788], [5.359, 7.715, 16.948], [1.464, 8.045, 14.117], [3.915, 0.927, 12.32], [5.57, 5.554, 15.077], [4.35, 5.349, 13.424], [7.222, 5.192, 17.558], [5.91, 6.708, 12.713], [10.141, 9.039, 14.607]]}, "structure_after_r2SCAN": {"cell_angstrom": [10.5, 10.5, 29.0], "elements": "O O Si O O O O Si Si O O Si O O O Si O O Si Si Si O O Si O O O Si O O Si Si O O O O O Si Si O O O Si Si O O Si O O Si O O O O O O O O O Si O Si Si O O O O Si Si O O Si O Hf O Hf O Hf Hf O O Hf Hf O O O O Hf O O O O O O O Hf O Hf O Hf O Hf O O Hf O O Hf O O O Hf O Hf O O O O O Hf O O O Hf O O O O Hf Hf O Hf Hf Hf O O O Hf O O O O O Hf O O O Ce Ce Gd O Gd Ce O Ce O O O O O Ce O O Ce O O O", "tags": "01110100010100111001001000001100110001001010111011101010000110101111011111221112112122221122211211111212211122222222111112111212122112122221122211111111111111111111111", "positions_angstrom": [[2.293, 9.936, 6.979], [7.938, 0.622, 9.707], [2.348, 0.778, 12.873], [10.175, 4.357, 11.838], [10.026, 10.475, 7.184], [3.199, 2.322, 15.447], [7.614, 9.796, 5.875], [3.198, 8.731, 6.384], [0.568, 2.601, 8.452], [8.944, 1.656, 11.965], [9.346, 1.275, 5.087], [5.17, 0.15, 11.896], [1.461, 1.271, 8.46], [9.196, 4.045, 5.218], [5.665, 3.543, 12.39], [6.046, 6.505, 9.546], [2.476, 4.551, 14.224], [6.15, 9.936, 8.031], [1.002, 10.329, 7.878], [9.345, 5.099, 13.054], [3.392, 6.002, 7.261], [3.493, 7.612, 7.537], [6.462, 0.723, 12.632], [0.441, 7.893, 5.584], [5.853, 1.203, 6.069], [0.282, 7.858, 7.226], [1.754, 5.787, 7.327], [6.083, 5.442, 6.526], [7.212, 7.345, 10.319], [5.362, 0.214, 10.306], [0.398, 6.431, 8.036], [9.341, 2.633, 6.008], [0.042, 6.109, 13.595], [4.399, 3.008, 10.097], [2.081, 8.043, 5.312], [0.166, 2.857, 6.91], [4.703, 9.292, 5.903], [3.218, 4.011, 9.558], [6.062, 10.117, 6.414], [10.09, 9.16, 5.003], [4.701, 7.324, 9.98], [6.029, 2.026, 8.53], [3.966, 8.053, 11.228], [9.2, 10.286, 5.779], [0.703, 9.546, 9.307], [1.676, 3.614, 9.141], [1.327, 9.34, 10.779], [9.614, 5.577, 7.44], [8.323, 6.081, 12.277], [5.801, 3.571, 10.759], [9.772, 2.517, 9.446], [6.267, 6.156, 7.969], [3.07, 7.096, 12.213], [4.55, 5.86, 6.059], [0.637, 8.214, 11.742], [10.116, 6.56, 5.072], [7.469, 5.895, 5.753], [5.995, 3.833, 6.53], [8.076, 2.392, 6.987], [6.405, 0.555, 9.164], [2.887, 9.016, 10.506], [9.087, 5.544, 5.864], [8.591, 1.965, 10.419], [3.85, 4.76, 8.23], [7.574, 8.575, 12.773], [8.992, 7.631, 18.061], [5.932, 5.082, 10.273], [7.256, 7.217, 11.966], [6.465, 2.39, 7.012], [7.301, 2.967, 10.573], [0.434, 6.528, 9.588], [2.002, 3.013, 14.568], [4.421, 0.641, 17.942], [8.135, 0.079, 19.337], [4.625, 0.557, 21.592], [8.117, 1.819, 23.171], [2.807, 9.734, 19.929], [1.165, 3.556, 19.426], [3.322, 0.468, 16.263], [6.363, 2.97, 23.6], [7.798, 8.058, 15.744], [6.791, 1.223, 16.403], [9.863, 4.405, 22.069], [9.936, 9.856, 19.958], [4.624, 5.807, 21.586], [9.87, 0.528, 23.545], [1.114, 0.562, 21.588], [4.619, 7.066, 23.168], [8.443, 2.319, 17.109], [9.783, 10.367, 17.26], [9.872, 8.22, 23.598], [8.12, 8.535, 21.785], [4.622, 8.534, 21.78], [8.011, 1.015, 14.692], [6.014, 4.287, 19.853], [4.618, 1.819, 23.171], [0.551, 2.618, 15.163], [4.544, 5.738, 19.47], [6.154, 2.818, 15.045], [7.25, 2.514, 13.448], [2.401, 10.314, 14.217], [1.114, 1.82, 23.17], [7.181, 1.815, 19.559], [1.114, 3.286, 21.778], [1.116, 7.07, 23.165], [5.316, 10.395, 15.409], [0.805, 3.683, 17.557], [-0.046, 1.952, 16.927], [6.374, 0.529, 23.543], [4.617, 3.281, 21.776], [2.866, 5.777, 23.53], [9.87, 9.657, 22.072], [8.113, 5.812, 21.588], [2.865, 4.4, 22.066], [8.114, 3.286, 21.78], [1.108, 5.81, 21.585], [1.916, 2.313, 13.084], [2.419, 1.965, 19.646], [3.346, 7.238, 18.82], [9.728, 8.601, 16.511], [3.003, 4.45, 19.914], [2.867, 8.217, 23.596], [3.193, 9.06, 16.908], [3.105, 7.106, 16.802], [9.855, 4.35, 19.956], [6.368, 5.777, 23.544], [7.131, 10.168, 17.605], [6.367, 8.219, 23.602], [5.654, 4.309, 16.402], [6.373, 9.652, 22.074], [8.125, 0.562, 21.589], [1.19, 0.348, 19.416], [7.184, 7.154, 17.568], [6.366, 4.404, 22.07], [6.469, 9.707, 20.008], [9.865, 2.971, 23.598], [2.867, 0.528, 23.538], [8.119, 7.067, 23.172], [2.866, 2.969, 23.596], [1.096, 7.545, 16.23], [5.999, 7.14, 19.174], [1.119, 8.537, 21.774], [9.864, 5.778, 23.54], [2.87, 9.653, 22.071], [8.484, 4.028, 13.868], [1.269, 0.147, 11.792], [10.292, 1.887, 19.11], [5.781, 8.381, 14.739], [8.07, 3.61, 18.991], [4.706, 2.208, 19.602], [4.846, 9.063, 12.214], [8.891, 10.249, 13.114], [1.088, 5.809, 11.444], [3.477, 7.322, 14.776], [4.643, 9.139, 18.87], [4.187, 5.261, 17.394], [5.819, 2.707, 17.569], [3.015, 4.932, 10.879], [1.647, 0.779, 17.348], [5.319, 7.718, 16.723], [1.449, 8.047, 14.059], [3.824, 0.923, 12.254], [5.528, 5.575, 14.848], [4.278, 5.31, 13.234], [7.219, 5.195, 17.276], [5.794, 6.782, 12.558], [10.204, 9.141, 14.536]]}, "run_times": ["melt and quench of 2 cells with the learned potential PET-MAD, 64 runs (167 atoms): 2,707 to 6,148 s each on 4 vCPUs (AMD EPYC, Intel Xeon).", "r²SCAN relaxation in VASP, 127 runs (167 atoms): 1,610 to 22,745 s each on 16 vCPUs (AMD EPYC, Intel Xeon).", "HSE06 single point in VASP, 4 runs (167 atoms): 1,684 to 2,945 s each on 16 vCPUs (AMD EPYC, Intel Xeon).", "r²SCAN relaxation in VASP, with no result as it passed its time limit: 24,004 s on 16 vCPUs (Intel Xeon)."]}